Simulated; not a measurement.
{"formula": "VMo2Al", "space_group": "P4_2/mmc", "property": "optical response and colour of a metal", "method": {"name": "r²SCAN", "program": "dft", "known_error": "In our tests on 21 metals, its reflectance near 633 nm missed the measured one by 4 percentage points in the median, but by 19 to 28 in copper, TiN and AuAl₂, and in an earlier test by 38 in VN."}, "notes": ["The spectrum is that of independent particles, without local fields or spin–orbit coupling. The free electrons' damping isn't calculated, but taken as 0.1 eV. The transitions between bands are smeared by 0.1 eV, and their lifetimes, which would smooth peaks and dips, are left out.", "A reflectance is a flat surface's at normal incidence, and the colour is that of its mirror reflection in daylight. They and ε are means over polarisations. The film is free-standing and has that mean ε, and the sunlight is AM1.5G. The sphere is far smaller than the wavelength, and a value for a range is a mean over photon energy.", "The lowest plasmon is taken as the first energy at which ε₁ rises through zero with an ε₂ under 2, or under 5 if that zero is sharp. The strongest peak of energy loss can lie far higher. Over 8 eV ε₁ often grazes zero, so the plasmon can be many eV wide, and another zero could have counted. Its energy hasn't been tested against measurement."], "structure": {"cell": {"a": 4.924, "c": 4.846}, "sites": [["V", "2e", 0, 0, 0.25], ["Mo", "4k", 0.2482, 0.5, 0.5], ["Al", "2c", 0, 0.5, 0]], "relaxed_in": "r²SCAN", "starting_structure": "a calculated one from the Open Quantum Materials Database"}, "values": {"unscreened_plasma_energy_of_free_electrons_eV": 2.72, "least_unscreened_plasma_energy_over_polarisations_eV": 2.49, "polarisation_of_plasmon_and_onset": "along c", "lowest_plasmon_eV": 20.95, "interband_onset_eV": null, "reflectance_percent": {"450 nm": 57, "550 nm": 58, "633 nm": 59, "650 nm": 59}, "permittivity_at_633_nm": {"ε1": 3.5, "ε2": 31}, "interband_ε2": {"0.5 eV": 90, "0.75 eV": 78, "1 eV": 55, "1.25 eV": 48, "1.5 eV": 39, "2 eV": 31, "3 eV": 23, "5 eV": 11}, "colour_CIELAB": {"L*": 81, "a*": 0, "b*": 1, "C*": 1}, "sunlight_absorbed_by_an_opaque_piece_percent": 38, "daylight_through_a_10_nm_film_percent": 14, "width_of_hyperbolic_range_eV": 0.0, "absorption_of_a_small_sphere_in_water_um2_per_um3": {"400 to 700 nm": 9.5, "700 to 1350 nm": 3.4}, "mean_interband_ε2_from_800_to_2500_nm": 60}, "ground_state": {"method": "r²SCAN", "program": "dft", "energy_above_hull_meV_per_atom": 25, "magnetic_order": "none"}, "notes_on_the_results": {"notes": ["The free electrons' plasma energy is 2.72 eV (2.5 across c and 3.1 along c). The plasmon is given for light polarised along c, where the crystal conducts best. That polarisation's ε₁ first rises through zero at 0.34 eV, but with an ε₂ of 120 that is too damped to count as a plasmon. The lowest zero that is sharp, or has little loss, is the plasmon at 20.95 eV.", "For light polarised along c, the ε₂ of the transitions between bands is already over 1 at 0.3 eV, the lowest energy that is looked at, so no onset is given. A clear window, in which it stays under 1 just above the plasmon, is looked for only where the plasmon lies under 5 eV.", "At 633 nm, depending on the polarisation, it reflects 60% across c and 57% along c, a contrast of 3 points.", "The absorption of a small sphere of it in water has no strong, clear peak between 0.5 and 5 eV, but rises to 44 μm² per μm³ by 5 eV. The sphere's plasmon needs ε₁ near −3.5 and a small ε₂.", "From 0.80 eV to 1.73 eV, ε₁ is negative for one polarisation and positive for another, and that is the widest of several such stretches. But to count as hyperbolic it has to be larger in size than ε₂ in both, and no such range is 0.05 eV wide. Within that stretch it comes nearest at 1.20 eV, where ε is 14 + 51i across c and −13 + 47i along c.", "The remaining notes are on the crystal's structure and ground state.", "Another structure of this formula, one from OQMD in space group Ama2, lies 19 meV per atom below the crystal."]}, "run_times": {"this_property": ["r²SCAN single point with independent-particle optics (8 atoms, 490 k-points, 245-point k-mesh for the optics, 115 bands, k·p interpolation between the k-points): 63 s on 4 vCPUs (Intel Xeon)."]}}